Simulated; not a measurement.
{"formula": "Ag2CuTaTe4", "space_group": "P-42m", "property": "Pockels effect", "method": {"name": "r²SCAN perturbation theory for χ⁽²⁾, the Raman tensors and the Born charges, and r²SCAN+rVV10 finite displacements for the vibrations at Γ, in a clamped cell at 0 K and at low optical frequency", "program": "The DFT code, with our own scripts for combining those by Veithen, Gonze and Ghosez's formula", "known_error": "In our tests on three crystals whose gaps in r²SCAN are under 1.5 eV, CdSe's r was 0.9 times the measured one, GaAs's 1.4 times, and CuCl's had the wrong sign."}, "notes": ["r is in Voigt's notation, with x, y and z along a, b and c. Symmetry gives the entries that aren't listed, and all change sign in the inverted crystal.", "Each largest value is over all polarisations of the light and directions of the field. The field's sense, which isn't given, is the one that makes r positive, and its parts' signs follow that.", "A field E changes the refractive index n by −n³rE/2.", "Copper's filled 3d levels lie too high in r²SCAN, which often makes the gap far too narrow, so the electrons' response may be several times too large.", "A direction in square brackets is a lattice vector's.", "The values leave out spin–orbit coupling.", "The remaining notes are on the crystal's structure and ground state.", "r²SCAN+rVV10 puts Cu's and Ag's filled d levels too high, so such a compound's gap is typically 0.6 to 1.1 eV too narrow, and can close."], "values": {"largest_r_pm_per_V": 0.6, "largest_n3r_pm_per_V": 11.4, "largest_n3r_over_the_permittivity_along_the_field_pm_per_V": 1.36, "of_the_largest_r": {"light_polarised": "along [110]", "field": "along c", "electrons_part_pm_per_V": 0.84, "ions_part_pm_per_V": -0.24, "clamped_permittivity_along_the_field": 8.39, "vibrations_that_give_most": [{"frequency_cm-1": 88, "part_pm_per_V": -0.34, "kinetic_energy": "61% on Te, 20% on Ta and 17% on Cu"}, {"frequency_cm-1": 210, "part_pm_per_V": 0.07, "kinetic_energy": "45% on Ta and 43% on Te"}]}, "r_pm_per_V": {"r63": -0.6, "r41": -0.2}, "electrons_parts_pm_per_V": {"r63": -0.84, "r41": -0.76}, "ions_parts_pm_per_V": {"r63": 0.24, "r41": 0.55}, "refractive_indices_for_light_polarised": {"across c": 2.673, "along c": 2.818}}, "structure": {"cell": {"a": 6.309, "c": 5.967}, "sites": [["Ag", "2e", 0.5, 0, 0], ["Cu", "1b", 0.5, 0.5, 0.5], ["Ta", "1d", 0.5, 0.5, 0], ["Te", "4n", 0.2587, 0.2587, 0.2683]], "relaxed_in": "r²SCAN+rVV10", "starting_structure": "a calculated one, made by putting other elements into a structure from the Materials Project or the Crystallography Open Database and relaxing it with the learned potential PET-OMat"}, "ground_state": {"method": "r²SCAN+rVV10", "program": "dft", "energy_above_hull_meV_per_atom": 0, "magnetic_order": "none"}, "notes_on_the_results": {"notes": ["The electrons' response keeps r²SCAN's own gap, which is about 1.3 eV on its k-mesh, though a mesh can miss the band edges. The cell is clamped, as above its acoustic resonances, so the part that a piezoelectric strain adds is left out.", "The product n³r is largest for about the same light and field as r.", "The ratio of n³r to the clamped permittivity along the field is largest for about the same light and field as r."]}, "run_times": {"this_property": ["r²SCAN DFPT Raman tensors and χ⁽²⁾ with their ground state (8 atoms, 4×4×4 k-mesh, 252-point k-mesh for the density and further k-points of its own for the field's response): 2.5 min on 16 vCPUs (AMD EPYC).", "r²SCAN+rVV10 finite-difference Γ-point phonons with their ground state (8 atoms, 54 k-points): 38 s on 16 vCPUs (AMD EPYC).", "r²SCAN DFPT permittivity and Born charges with their ground state (8 atoms, 54 k-points, further k-points of its own for the field's response): 50 s on 4 vCPUs (AMD EPYC).", "Together these used 53 vCPU-minutes."]}}